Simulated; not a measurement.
{"formula": "Ba2Ga3Bi2", "space_group": "C2/m", "property": "orbital make-up of the electronic states", "method": {"name": "r²SCAN+rVV10, with Löwdin's projections of the states", "program": "our DFT code", "known_error": "In our tests on 61 crystals, our DFT code and VASP agreed within 0.05 eV on a centre and 1 point on a share nine times in ten, but another choice of orbitals often changes a share by 10 to 60% of itself, and typically moves a centre by 0.1 eV, or by 0.3 for an early metal's d and 0.7 for a metal's p."}, "notes": ["Our DFT code projects the states on free atoms' orbitals, made orthogonal by Löwdin's method, and our own script averages over energy, so counts and shares are approximate.", "A shell's centre is the mean energy of the middle 80% of its filled states, over all its element's atoms, and its marks are the means around their 10% and 90% points. Its count includes its share of the bonds, so a formally empty shell has one too.", "Energies are from the Fermi level, and states are counted down to −17 eV. A shell may have gaps between its marks, so its centre is a mean and needn't be a level. Weight in a distant band can pull a mark far out, and the centre too.", "Densities of states are of both spins, and are converged to about 5%, except beside narrow peaks and in dips. Those at the Fermi level are averaged over about 0.1 eV, so beside a steep edge they take in its tail.", "The rest of the states lies in shells that aren't named, such as most elements' outer s, or in no orbital, as between the atoms. Most metals' empty p shells aren't projected on, so their neighbours' counts and shares take in part of that weight.", "The empty d shell of Ba is projected on for the shares, and not for the counts.", "The d shell of Ba is wide enough to take in part of the neighbours' states, so its weight at the Fermi level can be too high.", "These states are calculated without spin–orbit coupling, which would split Ba 5p and Bi 6p."], "values": {"filled_shells": {"Ba 5p": {"electrons_per_atom": 6.0, "centre_eV": -14.21, "lower_mark_eV": -14.4, "upper_mark_eV": -13.7}, "Ga 4s": {"electrons_per_atom": 1.3, "centre_eV": -6.49, "lower_mark_eV": -9.7, "upper_mark_eV": -2.4}, "Ga 4p": {"electrons_per_atom": 2.3, "centre_eV": null, "lower_mark_eV": null, "upper_mark_eV": -1.0}, "Bi 6s": {"electrons_per_atom": 1.7, "centre_eV": -11.03, "lower_mark_eV": -12.1, "upper_mark_eV": -6.8}, "Bi 6p": {"electrons_per_atom": 3.8, "centre_eV": -2.5, "lower_mark_eV": -5.8, "upper_mark_eV": -1.1}}, "states_at_the_fermi_level_per_eV_per_atom": 0.32, "mean_states_per_eV_per_atom_in_ranges_from_the_fermi_level": {"−1.5 to 0 eV": 0.34, "−0.3 to 0 eV": 0.27, "0 to 0.3 eV": 0.43, "0 to 1.5 eV": 0.51}, "shares_at_the_fermi_level_percent": {"Ga 4p": 31, "Ba 5d": 23, "Bi 6p": 20, "Ga 4s": 16, "Bi 6s": 4, "the rest": 6}, "states_at_the_fermi_level_per_eV_per_atom_of_its_element": {"Ba 5d": 0.26, "Ga 4s": 0.12, "Ga 4p": 0.23, "Bi 6s": 0.044, "Bi 6p": 0.23}}, "structure": {"cell": {"a": 12.985, "b": 4.718, "c": 7.115, "beta": 93.03}, "sites": [["Ba", "4i", 0.3539, 0, 0.2821], ["Ga", "2a", 0, 0, 0], ["Ga", "4i", 0.0507, 0, 0.3516], ["Bi", "4i", 0.3564, 0, 0.7866]], "relaxed_in": "r²SCAN+rVV10", "starting_structure": "a calculated one from the Alexandria database"}, "ground_state": {"method": "r²SCAN+rVV10", "program": "our DFT code", "energy_above_hull_meV_per_atom": 88, "magnetic_order": "none"}, "notes_on_the_results": {"notes": ["Part of Ga 4p lies far down, among the s bands, which pull its lower mark down to −10.2 eV, and can pull its centre too, which comes out at −3.48 eV, so neither is given as a value.", "Within 1.5 eV of the Fermi level the density of states, per eV and atom and averaged over about 0.1 eV, is highest (0.68) at −1.30 eV. Within 1.5 eV of the Fermi level it is lowest (0.15) at −0.60 eV."]}, "run_times": {"this_property": ["Our DFT code, r²SCAN+rVV10 single point with density of states, 2 runs (7 atoms, 320 k-points, 2,250-point k-mesh for the density of states): 54 to 55 s each on 16 vCPUs (AMD EPYC).", "Of these, the runs added for the analysis of the shells (methods run: r²SCAN+rVV10) used 14 vCPU-minutes.", "Of these, the runs added for the analysis of the Fermi level (methods run: r²SCAN+rVV10) used 15 vCPU-minutes.", "A calculation may also rest on runs that weren't added for it."]}}